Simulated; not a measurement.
{"formula": "TmH3", "space_group": "P-3c1", "property": "Bader charges", "method": {"name": "r²SCAN, with Bader's analysis of the density", "program": "our DFT code", "known_error": "In our tests on ten compounds of lanthanides with 4f in the core, our DFT code's charge on the lanthanide was 0.03 to 0.08 e higher than VASP's, and no other element's differed by more."}, "notes": ["A Bader charge is not an oxidation state: in a salt it's usually smaller, and in an alloy it also counts how the atoms share the space.", "Our own script averages the atoms' charges, and gives any maximum of the density on a bond between two like atoms of a non-metal or metalloid to those atoms.", "Electrons between the atoms, as in an electride, count as an atom's unless the density has a maximum there.", "The remaining notes are on the crystal's structure and ground state.", "Tm is calculated as trivalent, with its 4f electrons held in the core, so their moment and levels are left out. Its PAW file is pslibrary's, regenerated with an added f projector that was set by agreement with VASP.", "Tm's empty 4f level may really lie below the conduction band, and narrow the gap."], "caution": "The crystal's structure or ground state is in some doubt; see the notes after the results.", "structure": {"cell": {"a": 6.173, "c": 6.453}, "sites": [["Tm", "6f", 0.3376, 0, 0.25], ["H", "2a", 0, 0, 0.25], ["H", "4d", "1/3", "2/3", 0.1878], ["H", "12g", 0.0326, 0.3532, 0.9097]], "relaxed_in": "r²SCAN", "starting_structure": "a calculated one from the Materials Project"}, "values": {"mean_charges_e": {"Tm": 1.91, "H": -0.64}, "mean_basin_volumes_Å3": {"Tm": 13.4, "H": 7.4}}, "ground_state": {"method": "r²SCAN", "program": "our DFT code", "energy_above_hull_meV_per_atom": 0, "magnetic_order_without_4f_moments": "none"}, "notes_on_the_results": {"notes": ["The remaining notes are on the crystal's structure and ground state.", "The ground state's bands, in r²SCAN, touch or overlap only slightly, and that functional can close a real gap."]}, "run_times": {"this_property": ["Our DFT code, r²SCAN single point with Bader charges (24 atoms, 180 k-points): 10 s on 4 vCPUs (AMD EPYC)."]}}